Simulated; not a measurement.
{"formula": "Ba6NiPd2Au", "space_group": "R3", "property": "relaxed structure and formation energy", "method": {"name": "r²SCAN", "program": "dft", "known_error": "On alloys and other crystals with few anions or none in our tests, it missed measured formation enthalpies by 0.05 eV per atom and volumes by 1.5% on average. Its competing phases and elements may have used any of our builds. Put on one zero, their energies agreed within 0.13 meV per atom in nine of ten, but about one magnetic run in fifty ended in another state."}, "notes": ["A learned potential took the relaxation's first steps, and DFT finished it. No distortion of lower symmetry was looked for, except any that an order of spins or orbitals brings, so the crystal may be unstable against one.", "The values with spin–orbit coupling rest on a further run, with no atom moved. All the others leave it out.", "The hull is built from a list of measured and predicted phases of these elements, in the same method. Most of those were relaxed by a learned potential and then loosely by DFT, which in a few left the potential's cell as it was.", "In our tests the cohesive energies of 22 transition metals missed by 0.4 eV per atom on average, and a compound carries its elements' errors in proportion.", "The states at the Fermi level are averaged over about 0.1 eV.", "A label such as Ba1 counts that element's sites, in the structure's order.", "Our list of phases has no other structure of this formula, so none was compared."], "structure": {"cell": {"a": 7.892, "c": 22.342}, "sites": [["Ba", "9b", 0.0013, 0.3384, 0], ["Ba", "9b", 0.0091, 0.6903, 0.1711], ["Ni", "3a", 0, 0, 0.254], ["Pd", "3a", 0, 0, 0.0811], ["Pd", "3a", 0, 0, 0.5853], ["Au", "3a", 0, 0, 0.756]], "relaxed_in": "r²SCAN", "before_relaxation": {"source": "a calculated one from the Alexandria database", "space_group": "R3", "cell": {"a": 7.978, "c": 22.574}, "sites": [["Ba", "9b", 0.001, 0.3385, 0], ["Ba", "9b", 0.0093, 0.6901, 0.1711], ["Ni", "3a", 0, 0, 0.2545], ["Pd", "3a", 0, 0, 0.0807], ["Pd", "3a", 0, 0, 0.5847], ["Au", "3a", 0, 0, 0.7564]]}}, "values": {"formation_energy_eV_per_atom": -0.345, "energy_above_hull_meV_per_atom": 95, "cohesive_energy_eV_per_atom": 3.19, "band_gap_eV": 0.0, "states_at_fermi_level_per_eV_per_atom": 0.65, "unenhanced_sommerfeld_coefficient_mJ_per_K2_per_mol_of_atoms": 1.53, "density_g_per_cm3": 5.34, "volume_Å3_per_atom": 40.17, "magnetic_order": "none", "formation_energy_with_spin_orbit_eV_per_atom": -0.34, "band_gap_with_spin_orbit_eV": 0.0, "states_at_fermi_level_with_spin_orbit_per_eV_per_atom": 0.65, "dimensions_of_bonding": 3, "is_polar": true, "nearest_neighbours_Å": {"Ba–Ni": 3.1, "Ba–Pd": 3.19, "Ba–Au": 3.29}, "neighbours": {"Ba1": "1 Ni at 3.15 Å, 2 Pd at 3.19 and 3.22 Å and 1 Au at 3.29 Å", "Ba2": "1 Ni at 3.10 Å, 2 Pd at 3.19 and 3.21 Å and 1 Au at 3.31 Å", "Ni": "6 Ba (3 at 3.10 and 3 at 3.15 Å) [octahedron]", "Pd1": "6 Ba (3 at 3.19 and 3 at 3.22 Å) [octahedron, angles 85 to 93°]", "Pd2": "6 Ba (3 at 3.19 and 3 at 3.21 Å) [octahedron]", "Au": "6 Ba (3 at 3.29 and 3 at 3.31 Å) [octahedron]"}, "shortest_distances_of_other_pairs_Å": {"Pd–Au": 3.81, "Ni–Pd": 3.86}, "lowest_mixture_of_other_formulas": [{"formula": "Ba2Pd", "space_group": "R3m", "share_of_atoms": 0.6, "formation_energy_eV_per_atom": -0.452, "structure_is_from": "OQMD"}, {"formula": "Ba2Au", "space_group": "Fd-3m", "share_of_atoms": 0.3, "formation_energy_eV_per_atom": -0.562, "structure_is_from": "Alexandria"}, {"formula": "Ni", "share_of_atoms": 0.1}], "energy_above_that_mixture_meV_per_atom": 95}, "notes_on_the_results": {"notes": ["The formation energy is relative to bcc Ba, ferromagnetic fcc Ni, fcc Pd (ferromagnetic in r²SCAN, unlike the real metal; the moments lower that metal by about 10 meV per Pd atom) and fcc Au.", "No lower state came from starting with parallel spins. The relaxation ended with a net 0.09 μB in its cell of 10 atoms, which counts as only a trace, so the final run had no spin."]}, "run_times": {"relaxation_and_ground_state": ["The learned potential PET-OMat, first guess at the structure, which DFT may not use (10 atoms): 13 s on 4 vCPUs (Intel Xeon).", "r²SCAN single point, 2 runs (10 atoms): 15 s (98 k-points, light settings) and 22 s (25 k-points, spin-polarised) on 4 vCPUs (AMD EPYC).", "r²SCAN single point, 2 runs (10 atoms, 98 k-points, spin-polarised, light settings): 10 to 14 s each on 16 vCPUs (AMD EPYC).", "r²SCAN relaxation, 2 runs (10 atoms): 13 s (245 k-points, 2 steps) and 40 s (100 k-points, spin-polarised, 6 steps) on 16 vCPUs (AMD EPYC).", "r²SCAN single point with band energies (10 atoms, 5×5×5 k-mesh, bands at 112 k-points): 23 s on 16 vCPUs (AMD EPYC).", "r²SCAN single point with density of states (10 atoms, 4×4×4 k-mesh, 8×8×8 k-mesh for the density of states): 13 s on 16 vCPUs (AMD EPYC).", "r²SCAN+SOC single point with density of states (10 atoms, 4×4×4 k-mesh, 8×8×8 k-mesh for the density of states): 39 s on 16 vCPUs (AMD EPYC).", "Together these used 44 vCPU-minutes."]}}